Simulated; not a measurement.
{"formula": "C14H14CdN6O3S2", "space_group": "C2/c", "property": "orbital make-up of the electronic states", "method": {"name": "r²SCAN+rVV10, with Löwdin's projections of the states", "program": "our DFT code", "known_error": "In our tests on 61 crystals, our DFT code and VASP agreed within 0.05 eV on a centre and 1 point on a share nine times in ten, but another choice of orbitals often changes a share by 10 to 60% of itself, and typically moves a centre by 0.1 eV, or by 0.3 for an early metal's d and 0.7 for a metal's p."}, "notes": ["Our DFT code projects the states on free atoms' orbitals, made orthogonal by Löwdin's method, and our own script averages over energy, so counts and shares are approximate.", "A shell's centre is the mean energy of the middle 80% of its filled states, over all its element's atoms, and its marks are the means around their 10% and 90% points. Its count includes its share of the bonds, so a formally empty shell has one too.", "In our tests against measurement (in arXiv:1505.05245 and arXiv:2007.11150), r²SCAN put the d states of Zn and Cd 1.6 to 3.2 eV too high.", "Energies are from the valence-band top, and states are counted down to −12 eV, or −17 for Cd 4d. A shell may have gaps between its marks, so its centre is a mean and needn't be a level. Weight in a distant band can pull a mark far out, and the centre too.", "The shares of the highest filled and the lowest empty state are means over any states that are degenerate with them. Those within 0.3 eV can differ, since a flatter band nearby can outweigh that state.", "The rest of the states lies in shells that aren't named, such as most elements' outer s, or in no orbital, as between the atoms. Most metals' empty p shells aren't projected on, so their neighbours' counts and shares take in part of that weight.", "The remaining notes are on the crystal's structure and ground state.", "The gap in r²SCAN+rVV10 is typically 20 to 30% too narrow, by our tests."], "caution": "Some of these results are doubtful; see the notes after them.", "values": {"filled_shells": {"Cd 4d": {"electrons_per_atom": 10.0, "centre_eV": -6.76, "lower_mark_eV": -7.5, "upper_mark_eV": -5.1}, "C 2p": {"electrons_per_atom": 2.6, "centre_eV": -5.06, "lower_mark_eV": -9.9, "upper_mark_eV": -1.6}, "O 2p": {"electrons_per_atom": 4.8, "centre_eV": -3.1, "lower_mark_eV": -7.1, "upper_mark_eV": -1.0}, "N 2p": {"electrons_per_atom": 3.9, "centre_eV": -4.39, "lower_mark_eV": -9.3, "upper_mark_eV": -0.8}, "H 1s": {"electrons_per_atom": 0.6, "centre_eV": -6.57, "lower_mark_eV": -10.3, "upper_mark_eV": -3.3}, "S 3p": {"electrons_per_atom": 4.4, "centre_eV": -1.86, "lower_mark_eV": -5.8, "upper_mark_eV": -0.1}}, "shares_within_0.3_eV_of_the_valence_band_top_percent": {"S 3p": 60, "N 2p": 28, "C 2p": 5, "Cd 4d": 2, "O 2p": 1, "H 1s": 1, "the rest": 3}, "shares_within_0.3_eV_of_the_conduction_band_bottom_percent": {"C 2p": 75, "N 2p": 14, "O 2p": 6, "the rest": 5}, "shares_of_the_highest_filled_state_percent": {"S 3p": 57, "N 2p": 28, "C 2p": 7, "Cd 4d": 3, "O 2p": 1, "H 1s": 1, "the rest": 3}, "shares_of_the_lowest_empty_state_percent": {"C 2p": 77, "N 2p": 13, "O 2p": 5, "the rest": 4}}, "structure": {"cell": {"a": 23.991, "b": 9.787, "c": 7.382, "beta": 94.31}, "sites": [["Cd", "4c", 0.25, 0.25, 0], ["C", "8f", 0.0548, 0.1322, 0.3857], ["C", "8f", 0.0738, 0.3736, 0.3104], ["C", "8f", 0.0898, 0.2371, 0.3022], ["C", "8f", 0.1064, 0.4725, 0.236], ["C", "8f", 0.1382, 0.2061, 0.2181], ["C", "8f", 0.154, 0.4327, 0.1554], ["C", "8f", 0.2156, 0.0742, 0.6163], ["O", "4e", 0, 0.6496, 0.25], ["O", "8f", 0.0142, 0.1692, 0.4693], ["N", "8f", 0.0673, 0, 0.3702], ["N", "8f", 0.1696, 0.3015, 0.1461], ["N", "8f", 0.2398, 0.0204, 0.0642], ["H", "8f", 0.0062, 0.2901, 0.6488], ["H", "8f", 0.0363, 0.4018, 0.3745], ["H", "8f", 0.0409, 0.0679, 0.9252], ["H", "8f", 0.094, 0.4213, 0.74], ["H", "8f", 0.0985, 0.0351, 0.7982], ["H", "8f", 0.1534, 0.1023, 0.2086], ["H", "8f", 0.181, 0.4939, 0.5956], ["S", "8f", 0.1809, 0.204, 0.6897]], "relaxed_in": "r²SCAN+rVV10", "starting_structure": "a measured one from the Crystallography Open Database"}, "ground_state": {"method": "r²SCAN+rVV10", "program": "our DFT code", "energy_above_hull_meV_per_atom": 192, "magnetic_order": "none"}, "notes_on_the_results": {"notes": ["What a shell has below the lowest energy that is counted, as in the 2s bands of N, O and F, is left out, so its count can be short. That limit may run through a band here, so the marks and centres of H 1s may depend on it.", "The remaining notes are on the crystal's structure and ground state.", "Its volume ends 5% smaller than in the measured structure from which it began. The calculation leaves out thermal and zero-point expansion."]}, "run_times": {"this_property": ["Our DFT code, r²SCAN+rVV10 single point with density of states (80 atoms, 36 k-points, 288-point k-mesh for the density of states): 3.2 min on 16 vCPUs (AMD EPYC)."]}}